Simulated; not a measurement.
{"formula": "C7H13NO2", "space_group": "P-1", "property": "Bader charges", "method": {"name": "r²SCAN+rVV10, with Bader's analysis of the density", "program": "our DFT code", "known_error": "In our tests on over 100 crystals, our DFT code's and VASP's mean charges of an element differed by 0.01 e in the median, and by about 0.3 e at most, in perchlorates, where our DFT code's match a calculation with all the electrons."}, "notes": ["Sites are numbered by element in the order of the structure's list, and are given only where an element's atoms differ by 0.05 e or more.", "A Bader charge is not an oxidation state: in a salt it's usually smaller, and in an alloy it also counts how the atoms share the space.", "Our own script averages the atoms' charges, and gives any maximum of the density on a bond between two like atoms of a non-metal or metalloid to those atoms.", "The remaining notes are on the crystal's structure and ground state.", "In a crystal of molecules, the gap in r²SCAN+rVV10 was typically 35 to 45% narrower than by G₀W₀ in our tests."], "structure": {"cell": {"a": 4.99, "b": 6.339, "c": 12.14, "alpha": 95.96, "beta": 102.92, "gamma": 111.12}, "sites": [["C", "2i", -0.0035, 0.3398, 0.2835], ["C", "2i", 0.0836, 0.7763, 0.8437], ["C", "2i", 0.1654, 0.6004, 0.2951], ["C", "2i", 0.1744, 0.244, 0.3693], ["C", "2i", 0.1829, 0.2838, 0.106], ["C", "2i", 0.3555, 0.5445, 0.1256], ["C", "2i", 0.4427, 0.6563, 0.2525], ["H", "2i", 0.0142, 0.6655, 0.2434], ["H", "2i", 0.0918, 0.6898, 0.4572], ["H", "2i", 0.1923, 0.9635, 0.8531], ["H", "2i", 0.1036, 0.2079, 0.0136], ["H", "2i", 0.211, 0.6884, 0.6923], ["H", "2i", 0.2502, 0.722, 0.8937], ["H", "2i", 0.2173, 0.6214, 0.0751], ["H", "2i", 0.3067, 0.9062, 0.4058], ["H", "2i", 0.3307, 0.205, 0.1467], ["H", "2i", 0.4477, 0.7195, 0.4633], ["H", "2i", 0.4061, 0.4081, 0.6953], ["H", "2i", 0.4445, 0.416, 0.9047], ["H", "2i", 0.4411, 0.1561, 0.7335], ["O", "2i", 0.1907, 0.2986, 0.4747], ["O", "2i", 0.2982, 0.1211, 0.3332], ["N", "2i", 0.2578, 0.7348, 0.4151]], "relaxed_in": "r²SCAN+rVV10", "starting_structure": "a measured one from the Crystallography Open Database"}, "values": {"mean_charges_e": {"C": 0.3, "H": 0.13, "O": -1.29, "N": -1.18}, "charges_of_unlike_sites_e": {"C1": 0.0, "C2": 0.02, "C3": 0.32, "C4": 1.71, "C5": 0.02, "C6": 0.02, "C7": 0.01, "H1": 0.03, "H2": 0.51, "H3": 0.01, "H4": -0.01, "H5": 0.05, "H6": -0.01, "H7": -0.01, "H8": 0.51, "H9": 0.03, "H10": 0.51, "H11": 0.01, "H12": -0.01, "H13": 0.02}, "mean_basin_volumes_Å3": {"C": 7.3, "H": 5.5, "O": 16.8, "N": 12.6}}, "ground_state": {"method": "r²SCAN+rVV10", "program": "our DFT code", "energy_above_hull_meV_per_atom": 72, "magnetic_order": "none"}, "notes_on_the_results": {"notes": ["The remaining notes are on the crystal's structure and ground state.", "Its volume ends 8% smaller than in the measured structure from which it began. The calculation leaves out thermal and zero-point expansion."]}, "run_times": {"this_property": ["Our DFT code, r²SCAN+rVV10 single point with Bader charges (46 atoms, 140 k-points): 32 s on 16 vCPUs (Intel Xeon)."]}}